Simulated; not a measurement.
{"material": "amorphous C₇₀H₁₇Si₁₃ at 2.682 g/cm³", "family": "covalent amorphous films", "design": {"base": "C", "second": "Si", "second_percent": 13, "third": "H", "third_percent": 17, "fourth": null, "fourth_percent": 0, "packing": 96}, "nominal_atomic_percent": {"C": 70.0, "H": 17.0, "Si": 13.0}, "method": "One cell of this glass, which learned potentials quenched from the melt and DFT then relaxed. One cell's values scatter about the glass's. Springs hindered gas molecules from forming while it was hot, and where there is Si they also hinder any O from bonding to C or H. The density is an input. So fast a quench leaves far more dangling bonds than a real film has, and the composition may really crystallise or unmix. VASP then calculated the cells in r²SCAN+rVV10 at one k-point, without spin. A cell counts as relaxed if no force is over 0.15 eV/Å. A learned potential proposes how the ions follow a strain or a field, and directions in which it slides are pinned. That can leave one cell's modulus a fifth too high. The moduli are Voigt's averages, an upper bound. Neighbours are counted within 0.4 Å of the sum of their covalent radii but not across four-membered rings, and their means are over the atoms other than hydrogen. The mean bond length averages each kind of bond's median, and leaves out bonds to hydrogen. The formation energy is from the elements' crystals and molecules, whose runs had their own cutoff and k-meshes, with no correction. The electrons' responses are plain r²SCAN's. The spectrum is of independent electrons on a finer mesh, with the empty bands raised by HSE06's shift. The index is at 633 nm, from ε∞ in a finite field, with that spectrum's dispersion. A defect's absorption can pull a cell's index below √ε∞.", "check_against_measurements": {"summary": "Against measurements on deposited films, at their measured densities, this method's mean error, and its root-mean-square error in a change, were: Young's modulus 15% high and 31% (9 cases, and 4 with no value); index 31% high and 76% (10 cases, and 7 with no value); dielectric constant κ 4% low and 23% (13 cases, and 1 with no value). Over amorphous materials of all sorts, they were 1% high and 2% for 50 bond lengths, and 1% high and 13% for 53 coordination numbers. The index did no better than predicting no change. No formation energy or thermal conductivity was compared.", "properties": {"Young's modulus": {"bar": "missed, with an error in a change of 31%, against a bar of 22% and 143% for predicting no change", "least_change_taken_as_resolved": "37%"}, "dielectric constant κ": {"bar": "missed, with an error in a change of 23%, against a bar of 15% and 40% for predicting no change", "least_change_taken_as_resolved": "27%"}, "mean bond length": {"bar": "missed, with an error in a change of 2.7% among films, against a bar of 2% and 22% for predicting no change", "least_change_taken_as_resolved": "4%"}, "mean coordination number": {"bar": "missed, with an error in a change of 13% (15% among films), against a bar of 10% and 69% for predicting no change", "least_change_taken_as_resolved": "17%"}}, "failed": {"refractive index": "an error in a change of 76%, against a bar of 3.5% and 18% for predicting no change"}}, "atoms_in_the_cell": {"C": 82, "H": 20, "Si": 15}, "density_g_per_cm3": 2.682, "youngs_modulus_gpa": 295.237, "mean_coordination": 3.608, "mean_bond_length_angstrom": 1.647, "formation_energy_ev_per_atom": 0.383, "pressure_gpa": 12.382, "bulk_modulus_gpa": 210.851, "shear_modulus_gpa": 116.544, "hse06_gap_between_levels_at_gamma_ev": 0.273, "failures": ["It gave no response to a field. Its ε∞ was very uneven or far too large, as a level in the gap can make it, and is left out."], "structure_from_the_learned_potential": {"cubic_cell_side_angstrom": 9.594, "positions_angstrom": {"C": [[0.638, 2.228, 3.404], [4.166, 2.702, 5.726], [7.704, 8.945, 6.255], [5.548, 8.103, 1.615], [8.746, 6.518, 4.138], [5.396, 2.053, 5.03], [9.212, 1.705, 1.302], [7.432, 7.484, 6.288], [3.696, 7.397, 6.42], [0.6, 9.394, 9.21], [3.744, 6.498, 5.355], [9.317, 2.213, 7.087], [2.119, 6.638, 0.927], [7.066, 9.532, 7.254], [4.72, 9.078, 5.072], [4.318, 3.08, 1.62], [2.451, 8.277, 8.23], [5.793, 0.369, 3.313], [5.204, 1.136, 7.711], [0.555, 2.623, 4.717], [1.31, 1.021, 9.298], [4.841, 1.994, 8.711], [1.929, 2.269, 2.778], [4.358, 4.244, 5.814], [2.633, 5.284, 1.057], [1.684, 8.583, 4.146], [8.026, 6.868, 7.546], [3.129, 5.17, 5.521], [0.865, 5.803, 8.606], [8.334, 6.309, 2.801], [0.349, 5.959, 4.59], [1.168, 5.23, 3.737], [2.598, 8.926, 1.859], [2.612, 1.028, 8.782], [5.427, 3.867, 1.123], [1.774, 3.257, 5.205], [4.494, 6.796, 4.204], [3.101, 9.51, 8.116], [2.006, 5.2, 6.538], [0.887, 6.942, 0.021], [7.582, 6.937, 4.921], [5.947, 9.268, 0.693], [1.289, 8.215, 8.921], [3.093, 7.064, 7.753], [1.339, 8.783, 2.702], [6.698, 2.085, 5.825], [9.05, 5.356, 2.056], [4.401, 7.26, 1.075], [2.319, 4.543, 4.367], [7.125, 0.398, 1.35], [4.277, 2.668, 2.928], [8.979, 2.504, 5.541], [8.31, 0.1, 5.122], [1.539, 3.794, 6.566], [3.226, 2.855, 0.671], [0.706, 4.905, 2.444], [5.18, 5.824, 3.312], [6.718, 1.157, 2.559], [8.228, 0.92, 0.462], [6.681, 2.653, 2.806], [0.871, 1.965, 0.649], [5.501, 2.885, 3.73], [1.915, 2.783, 1.382], [3.072, 2.198, 3.51], [1.524, 4.289, 1.362], [7.905, 1.59, 4.96], [2.924, 2.243, 5.001], [3.562, 1.945, 9.226], [2.244, 5.763, 7.888], [4.799, 8.112, 4.039], [9.071, 1.932, 2.66], [5.408, 8.676, 2.934], [0.673, 3.306, 7.502], [4.384, 9.558, 7.478], [4.298, 8.68, 6.307], [6.752, 3.62, 1.7], [0.774, 6.046, 5.996], [7.808, 1.862, 3.403], [6.57, 1.305, 7.152], [5.269, 0.668, 4.564], [8.936, 9.252, 0.132], [3.022, 7.623, 1.293]], "H": [[9.396, 0.104, 5.226], [4.033, 2.337, 6.725], [8.125, 9.17, 4.185], [6.946, 6.055, 4.906], [0.812, 8.413, 4.757], [0.68, 0.032, 2.572], [0.926, 7.091, 6.294], [6.339, 7.412, 6.393], [2.62, 1.291, 5.438], [7.653, 9.148, 1.848], [0.214, 1.231, 7.107], [0.782, 7.903, 2.375], [2.236, 9.427, 4.537], [3.398, 9.326, 2.481], [8.754, 7.597, 7.908], [7.005, 7.627, 4.301], [2.309, 7.709, 4.247], [5.079, 0.346, 0.748], [2.996, 4.229, 3.595], [2.476, 0.069, 1.078]], "Si": [[4.398, 5.433, 1.665], [8.102, 4.462, 0.746], [9.115, 5.464, 7.237], [6.592, 6.551, 2.124], [5.963, 8.685, 8.503], [8.768, 7.512, 0.722], [3.331, 4.601, 8.984], [7.131, 6.282, 9.19], [6.004, 3.387, 9.002], [5.228, 4.822, 7.428], [5.724, 4.522, 4.508], [7.586, 3.896, 5.929], [7.829, 2.043, 8.383], [4.787, 6.735, 8.793], [0.501, 4.081, 9.239]]}}, "structure_relaxed_by_dft": {"cubic_cell_side_angstrom": 9.594, "positions_angstrom": {"C": [[0.62, 2.231, 3.4], [4.152, 2.689, 5.749], [7.699, 8.929, 6.23], [5.558, 8.077, 1.615], [8.768, 6.509, 4.141], [5.386, 2.045, 5.049], [9.195, 1.708, 1.287], [7.439, 7.466, 6.29], [3.665, 7.393, 6.4], [0.595, 9.393, 9.199], [3.724, 6.487, 5.34], [9.298, 2.219, 7.076], [2.12, 6.648, 0.925], [7.074, 9.528, 7.224], [4.706, 9.065, 5.056], [4.329, 3.06, 1.629], [2.437, 8.281, 8.199], [5.778, 0.379, 3.303], [5.205, 1.099, 7.71], [0.535, 2.626, 4.704], [1.296, 1.024, 9.275], [4.838, 1.98, 8.691], [1.916, 2.264, 2.773], [4.347, 4.229, 5.836], [2.647, 5.285, 1.099], [1.673, 8.604, 4.165], [8.05, 6.872, 7.542], [3.131, 5.154, 5.524], [0.881, 5.773, 8.625], [8.364, 6.278, 2.817], [0.371, 5.949, 4.594], [1.184, 5.219, 3.743], [2.601, 8.941, 1.861], [2.589, 1.044, 8.747], [5.425, 3.883, 1.133], [1.772, 3.252, 5.207], [4.491, 6.783, 4.2], [3.083, 9.52, 8.08], [2.005, 5.198, 6.533], [0.903, 6.939, 0.024], [7.598, 6.913, 4.928], [5.964, 9.239, 0.702], [1.284, 8.221, 8.918], [3.057, 7.069, 7.719], [1.336, 8.759, 2.711], [6.69, 2.08, 5.833], [9.095, 5.381, 2.031], [4.4, 7.238, 1.104], [2.326, 4.519, 4.376], [7.111, 0.412, 1.353], [4.268, 2.665, 2.948], [8.946, 2.52, 5.535], [8.309, 0.09, 5.102], [1.523, 3.793, 6.565], [3.239, 2.789, 0.711], [0.735, 4.915, 2.44], [5.204, 5.81, 3.342], [6.7, 1.177, 2.56], [8.201, 0.946, 0.451], [6.681, 2.719, 2.849], [0.84, 2.011, 0.594], [5.484, 2.882, 3.761], [1.919, 2.752, 1.377], [3.058, 2.188, 3.516], [1.547, 4.276, 1.364], [7.892, 1.576, 4.946], [2.904, 2.237, 5.014], [3.549, 1.955, 9.205], [2.248, 5.762, 7.875], [4.81, 8.094, 4.038], [9.054, 1.928, 2.642], [5.441, 8.65, 2.933], [0.635, 3.322, 7.487], [4.354, 9.561, 7.441], [4.282, 8.666, 6.29], [6.75, 3.736, 1.79], [0.784, 6.045, 5.995], [7.783, 1.867, 3.401], [6.583, 1.305, 7.158], [5.25, 0.663, 4.552], [8.904, 9.264, 0.1], [3.035, 7.65, 1.274]], "H": [[9.393, 0.112, 5.253], [3.996, 2.324, 6.747], [8.173, 9.156, 4.154], [6.997, 5.999, 4.947], [0.794, 8.393, 4.761], [0.633, 9.568, 2.553], [0.931, 7.094, 6.285], [6.341, 7.371, 6.396], [2.602, 1.276, 5.442], [7.677, 9.198, 1.87], [0.167, 1.22, 7.101], [0.827, 7.841, 2.395], [2.156, 9.496, 4.549], [3.405, 9.335, 2.484], [8.782, 7.612, 7.884], [7.009, 7.592, 4.309], [2.345, 7.768, 4.301], [5.068, 0.294, 0.712], [3.001, 4.229, 3.593], [2.451, 0.109, 1.106]], "Si": [[4.372, 5.418, 1.728], [8.117, 4.455, 0.737], [9.127, 5.45, 7.237], [6.613, 6.512, 2.206], [6.028, 8.695, 8.511], [8.772, 7.536, 0.67], [3.372, 4.636, 8.951], [7.151, 6.285, 9.172], [5.965, 3.399, 8.988], [5.262, 4.875, 7.402], [5.715, 4.511, 4.545], [7.58, 3.882, 5.949], [7.807, 2.063, 8.41], [4.843, 6.77, 8.756], [0.527, 4.027, 9.282]]}}, "run_times": ["melt and quenches on learned NEPs in LAMMPS, and an anneal on PET-MAD-S 1.6, 6 runs (111 to 117 atoms): 7,391 to 11,883 s each on 4 vCPUs (AMD EPYC).", "r²SCAN+rVV10 relaxation in VASP, 4 runs (111 to 117 atoms): 304 to 601 s each on 16 vCPUs (AMD EPYC, Intel Xeon).", "r²SCAN response to a field in VASP, with no result: 38 s on 16 vCPUs (AMD EPYC).", "r²SCAN+rVV10 elastic constants in VASP, 4 runs (111 to 117 atoms): 613 to 1,015 s each on 16 vCPUs (AMD EPYC, Intel Xeon).", "HSE06 levels in VASP, 4 runs (111 to 117 atoms): 51 to 160 s each on 16 vCPUs (AMD EPYC, Intel Xeon).", "r²SCAN optical spectrum in VASP, 4 runs (111 to 117 atoms): 209 to 330 s each on 16 vCPUs (AMD EPYC, Intel Xeon).", "r²SCAN response to a field in VASP, 3 runs (111 to 117 atoms): 694 to 2,017 s each on 16 vCPUs (AMD EPYC, Intel Xeon).", "r²SCAN+rVV10 force constants in VASP, 2 runs (116 to 117 atoms): 696 to 829 s each on 16 vCPUs (AMD EPYC).", "a step, with no result: 6,719 s on 16 vCPUs (AMD EPYC)."]}